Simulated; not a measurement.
{"formula": "Ti6ZnAs2", "space_group": "P-62m", "property": "relaxed structure and formation energy", "method": {"name": "r²SCAN", "program": "dft", "known_error": "On compounds other than oxides and halides in our tests, it missed measured formation enthalpies by 0.06 eV per atom and volumes by 1.6% on average. Its competing phases and elements may have used any of our builds. Put on one zero, their energies agreed within 0.13 meV per atom in nine of ten, but about one magnetic run in fifty ended in another state."}, "notes": ["A learned potential took the relaxation's first steps, and DFT finished it. No distortion of lower symmetry was looked for, except any that an order of spins or orbitals brings, so the crystal may be unstable against one.", "The hull is built from a list of measured and predicted phases of these elements, in the same method. Most of those were relaxed by a learned potential and then loosely by DFT, which in a few left the potential's cell as it was.", "In our tests the cohesive energies of 22 transition metals missed by 0.4 eV per atom on average, and a compound carries its elements' errors in proportion.", "The states at the Fermi level are averaged over about 0.1 eV.", "A label such as Ti1 counts that element's sites, in the structure's order.", "Our list of phases has no other structure of this formula, so none was compared."], "values": {"formation_energy_eV_per_atom": -0.661, "energy_above_hull_meV_per_atom": 39, "cohesive_energy_eV_per_atom": 4.58, "band_gap_eV": 0.0, "states_at_fermi_level_per_eV_per_atom": 0.71, "unenhanced_sommerfeld_coefficient_mJ_per_K2_per_mol_of_atoms": 1.68, "density_g_per_cm3": 5.78, "volume_Å3_per_atom": 16.04, "magnetic_order": "none", "dimensions_of_bonding": 3, "is_polar": false, "nearest_neighbours_Å": {"Ti–Zn": 2.48, "Ti–As": 2.61}, "neighbours": {"Ti1": "4 As at 2.72 Å, 1 Zn at 2.83 Å and 6 Ti (2 at 2.90 and 4 at 3.04 Å)", "Ti2": "2 Zn at 2.48 Å, 2 As at 2.61 Å and 8 Ti (2 at 2.90 and 6 at 3.04 Å)", "Zn": "9 Ti (6 at 2.48 and 3 at 2.83 Å) [tricapped trigonal prism]", "As": "9 Ti (3 at 2.61 and 6 at 2.72 Å)"}, "shortest_distances_of_other_pairs_Å": {"Zn–Zn": 3.52}, "lowest_mixture_of_other_formulas": [{"formula": "Ti3As", "space_group": "P4_2/n", "share_of_atoms": 0.444, "formation_energy_eV_per_atom": -0.739, "structure_is_from": "the Materials Project"}, {"formula": "Ti2As", "space_group": "Pnma", "share_of_atoms": 0.333, "formation_energy_eV_per_atom": -0.938, "structure_is_from": "OQMD"}, {"formula": "TiZn", "space_group": "P4/mmm", "share_of_atoms": 0.222, "formation_energy_eV_per_atom": -0.263, "structure_is_by_analogy": true}], "energy_above_that_mixture_meV_per_atom": 39}, "structure": {"cell": {"a": 6.883, "c": 3.519}, "sites": [["Ti", "3f", 0.411, 0, 0], ["Ti", "3g", 0.7453, 0, 0.5], ["Zn", "1a", 0, 0, 0], ["As", "2d", "1/3", "2/3", 0.5]], "relaxed_in": "r²SCAN", "before_relaxation": {"source": "a calculated one from the Alexandria database", "space_group": "P-62m", "cell": {"a": 6.922, "c": 3.522}, "sites": [["Ti", "3f", 0.4113, 0, 0], ["Ti", "3g", 0.7437, 0, 0.5], ["Zn", "1a", 0, 0, 0], ["As", "2d", "1/3", "2/3", 0.5]]}}, "notes_on_the_results": {"notes": ["Through its 4 As, Ti1 shares edges with 8 Ti, and corners with 16 Ti (Ti–As–Ti 69 to 140°). Through its 2 As, Ti2 shares edges with 2 Ti, and corners with 12 Ti (Ti–As–Ti 69 to 140°). That count leaves out Zn.", "The formation energy is relative to ω-Ti (lower in r²SCAN than its usual form), hcp Zn and black As (not its usual form).", "No lower state came from starting with parallel or opposed spins."]}, "run_times": {"relaxation_and_ground_state": ["The learned potential PET-MAD, first guess at the structure, which DFT may not use (9 atoms): 11 s on 4 vCPUs (AMD EPYC).", "r²SCAN single point, 9 runs: from 10 s (9 atoms, 250 k-points, light settings) to 35 s (18 atoms, 5×5×5 k-mesh, spin-polarised, light settings) on 4 vCPUs (AMD EPYC), summing to 3.0 min.", "r²SCAN single point, 3 runs (18 atoms, 180 k-points, spin-polarised, light settings): 27 to 38 s each on 16 vCPUs (AMD EPYC), summing to 95 s.", "r²SCAN relaxation (9 atoms, 396 k-points, 6 steps): 30 s on 4 vCPUs (AMD EPYC).", "r²SCAN single point with band energies (9 atoms, 396 k-points, bands at 158 k-points): 11 s on 16 vCPUs (AMD EPYC).", "Together these used 43 vCPU-minutes."]}}